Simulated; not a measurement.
{"formula": "Sc5TeSe4", "space_group": "Immm", "property": "electric field gradients and quadrupole couplings", "method": {"name": "r²SCAN", "program": "dft", "known_error": "In our tests on 74 crystals, 83 quadrupole couplings of various elements lay typically 10% from the measured ones, and within 25% four times in five, though small ones can be far off."}, "notes": ["The gradients are for atoms at rest. Vzz is the tensor's principal value of largest size. A coupling is the size of eQVzz/h, for the isotope's tabulated quadrupole moment Q (Stone, IAEA, INDC(NDS)-0833, 2021). A site's number counts its element's sites in the structure's order.", "Spin–orbit coupling is left out, which can move the gradients at and beside Te. In our tests it moved some heavy elements' by next to nothing, and Bi's in Bi₂Se₃ by over half."], "caution": "Some of these results are doubtful; see the notes after them.", "values": {"sites": {"Sc1": {"Vzz_1e21_V_per_m2": -1.7, "asymmetry": 0.03, "Vzz_axis": "along b (towards a neighbouring Te)", "isotope": "45Sc", "quadrupole_coupling_size_MHz": 9.06, "highest_NQR_line_MHz": 1.94}, "Sc2": {"Vzz_1e21_V_per_m2": 0.86, "asymmetry": 0.24, "Vzz_axis": "along b (towards a neighbouring Se)", "isotope": "45Sc", "quadrupole_coupling_size_MHz": 4.57, "highest_NQR_line_MHz": 0.973}, "Sc3": {"Vzz_1e21_V_per_m2": 0.65, "asymmetry": 0.12, "Vzz_axis": "along b (towards a neighbouring Se)", "isotope": "45Sc", "quadrupole_coupling_size_MHz": 3.45, "highest_NQR_line_MHz": 0.739}, "Te": {"Vzz_1e21_V_per_m2": -5.56, "asymmetry": 0.9}, "Se1": {"Vzz_1e21_V_per_m2": 0.86, "asymmetry": 0.49}, "Se2": {"Vzz_1e21_V_per_m2": 1.7, "asymmetry": 0.47}}}, "structure": {"cell": {"a": 3.916, "b": 5.567, "c": 19.623}, "sites": [["Sc", "2a", 0, 0, 0], ["Sc", "4i", 0, 0, 0.199], ["Sc", "4i", 0, 0, 0.3886], ["Te", "2d", 0.5, 0, 0.5], ["Se", "4j", 0.5, 0, 0.1003], ["Se", "4j", 0.5, 0, 0.2955]], "relaxed_in": "r²SCAN", "starting_structure": "a calculated one from the Alexandria database"}, "ground_state": {"method": "r²SCAN", "program": "dft", "energy_above_hull_meV_per_atom": 74, "magnetic_order": "none"}, "notes_on_the_results": {"notes": ["At Te, Se1 and Se2, a coarser mesh of k-points may change the gradient by up to a quarter, or by 0.04 × 10²¹ V/m² where it is small.", "Where the asymmetry is near 1, Vzz's sign and axis say little."]}, "run_times": {"this_property": ["r²SCAN single point with electric field gradients, 2 runs (10 atoms): 16 s (960 k-points) and 24 s (1,875 k-points) on 16 vCPUs (AMD EPYC)."]}}